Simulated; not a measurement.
{"film": "amorphous Ga–Zn oxide (Ga:Zn = 1:2)", "defect": "one H in an oxygen vacancy", "method": "Plane-wave PAW DFT in VASP 6.6.1, with the potentials In_d, Ga_d_GW, Zn, O and H, at 450 eV, in a periodic amorphous cell of about 72 metal atoms, made self-consistent at the one k-point (¼, ¼, ¼). Each run begins with a rough one in PBEsol, which in a charged cell gives a BRMIX warning, as it starts from neutral atoms. Every run is a single point at a structure that r²SCAN relaxed in our DFT code, in a cell that a learned potential had quenched. A defect's structure is a minimum from a search about one site. It needn't be the lowest there, nor its charge the stable one. The cell has one defect for about 100 O, and a uniform background cancels any charge. Its O are matched to the perfect film's by the least movement, which also names any vacant site, and a distance from the defect is from the nearest of that site and its H. r²SCAN and LAK are meta-GGAs, and HSE06 is a screened hybrid. A quadrupole coupling, as NMR sees it, is C_Q = eQV_zz/h, where V_zz is the largest principal value in size of the electric field gradient at the nucleus, with the atoms at rest and no spin. η is that tensor's asymmetry, from 0 to 1, and near 1 the sign of C_Q means little. Q is 2.85783 for ²H, −25.58 for ¹⁷O, 772 for ¹¹⁵In, 107 for ⁷¹Ga and 122 for ⁶⁷Zn, in mb (Pyykkö, Mol. Phys. 116, 1328, 2018), the last good to 8%. The cores are frozen, so their polarisation is left out. The atoms described are any H, any hydroxyl's O, the nearest metal to any H on metal and, where electrons are trapped, the nearby metal or pair of metals whose spheres gain most s electrons in r²SCAN. Beside an H, those must also match the metals that hold the electrons in our DFT code. If that leaves no O or no metal, the most changed one is added, which is that within 4 Å whose 1s level the defect moves most, up or down. In, Ga and Zn count as bonded to O within 2.65, 2.35 and 2.5 Å, and to H within 2.45, 2.2 and 2.25, and H to O within 1.3.", "film's_making": "The film is modelled by 7 cubic, periodic and stoichiometric cells of 156 atoms, with no surface and no hydrogen of their own. A learned potential cooled each from a melt, at 30 K/ps from 1,900 to 700 K, at no pressure. Most compositions were cooled more slowly, but those like this one then tend to crystallise. 1 more of this film's cells was dropped for beginning to crystallise. r²SCAN relaxed the cells to zero pressure, though a cube keeps a shear stress of about 1 GPa, and aged them: it put a vacancy (neutral, and +2) or a proton at each O, or a hydride beside each metal atom, relaxed, undid that and relaxed again, and kept any form that was over 0.04 eV lower with no O–O or metal–metal bond. A wider search can still find lower ones. A sputtered or ALD film isn't made so, and its structure may differ.", "known_errors": "Against PySCF's r²SCAN with all electrons in 11 small molecules, the gradients at In, Ga and Zn were on average 10 to 12% too small with the usual potentials, and 2 to 4% with semicore ones, which free the next s and p shells. With either they were about 4% too small at O, and 3% too large at H. In four cells of amorphous InGaZnO₄, semicore potentials raised In's by 10%, Ga's by 9% and Zn's by 4%. No value here is corrected for that. In five defects' cells with the usual potentials, a cutoff of 600 eV or four k-points moved an element's in r²SCAN by under 1% on average. No larger cell was tried, and no second code has repeated a film.", "lab_check": "Against seven measured couplings of Zn, Ga and O in crystalline oxides and hydroxides, r²SCAN's median miss was 20%, which misses our bar of 15%, LAK's 20% and HSE06's 18%. r²SCAN's were 20 to 26% too small at three Ga, 43% at the one Zn, and up to 17% too large at three O. With semicore potentials, which we tried afterwards, its median miss was 18%. We found none at In or H, or in a film.", "series": "Quadrupole couplings: single H atoms in oxygen vacancies in amorphous Ga–Zn oxide (Ga:Zn = 1:2)", "cell": {"name": "cell 7, site 140", "atoms_with_no_defect": "Ga24 Zn48 O84", "side_Å": 12.62, "film's_density_g/cm³": 5.14}, "charge": "+1", "hydrogen_is": "H on metal", "metals_about_the_vacant_site_in_the_perfect_film": "GaZn2", "atoms_within_4_Å_of_the_defect_or_described_below,_by_their_numbers_in_this_cell,_xyz_in_Å": "the vacant site: 0.16 0.11 -0.21; H 155: 0.00 0.00 0.00; Ga 9: -1.27 1.08 0.18; Zn 25: 0.88 -1.06 1.07; Zn 71: 1.63 0.77 -2.19; O 82: -1.33 1.54 1.92; O 105: -1.23 2.60 -0.87; O 143: -0.03 0.59 -3.12; O 113: -2.96 0.36 -0.03; O 145: 2.40 -1.00 -1.91; O 140: 1.38 -2.72 0.17; O 126: -1.83 -1.51 -1.95; O 115: 2.60 -0.41 1.80; O 79: 2.03 2.48 1.15; Zn 24: 0.35 2.63 2.06; O 89: 0.49 -1.52 2.98; Ga 2: -0.61 -1.21 -3.26; Zn 27: -1.46 2.03 -2.70; O 112: 2.57 2.33 -1.81; Ga 15: 1.80 -2.83 -1.61; Ga 1: -3.31 -0.47 -1.64; O 131: -2.67 -1.38 2.25; Zn 45: 1.55 0.01 3.52; O 95: 0.44 -2.72 -2.88; Zn 28: 3.49 1.27 1.57", "nuclei": [{"nucleus": "²H of atom 155", "is": "an H on metal", "neighbours_(and_how_many_O_each_metal_has)": "Ga at 1.68 Å (3 O), Zn at 1.75 Å (3 O); nearest O at 2.79 and 2.98 Å", "C_Q_MHz": {"r²SCAN": 0.07, "LAK": 0.072, "HSE06": 0.073}, "η": {"r²SCAN": 0.27, "LAK": 0.27, "HSE06": 0.27}}, {"nucleus": "¹⁷O of atom 143", "is": "the most changed O within 4 Å", "neighbours_(and_how_many_O_each_metal_has)": "Ga at 1.89 Å (4 O), Zn at 1.91 Å (3 O), Zn at 2.08 Å (4 O), Zn at 2.11 Å (4 O)", "from_the_defect_Å": 2.95, "in_the_perfect_film": "Ga at 1.88 Å (4 O), Zn at 2.02 Å (4 O), Zn at 2.04 Å (4 O), Zn at 2.07 Å (4 O)", "moved_from_there_Å": 0.03, "in_the_perfect_film_in_r²SCAN": {"C_Q_MHz": -2.45, "η": 0.74}, "C_Q_MHz": {"r²SCAN": 2.15, "LAK": 2.08, "HSE06": 2.2}, "η": {"r²SCAN": 0.81, "LAK": 0.83, "HSE06": 0.84}}, {"nucleus": "⁷¹Ga of atom 9", "is": "the nearest metal to an H on metal", "neighbours": "O at 1.80, 1.84 and 1.85 Å; H at 1.68 Å; nearest metal Zn at 2.93 Å", "from_the_defect_Å": 1.68, "in_the_perfect_film": "O at 1.82, 1.82, 1.85 and 1.86 Å; nearest metal Zn at 2.89 Å", "moved_from_there_Å": 0.11, "in_the_perfect_film_in_r²SCAN": {"C_Q_MHz": 8.9, "η": 0.58}, "C_Q_MHz": {"r²SCAN": -9.8, "LAK": -9.7, "HSE06": -10.5}, "η": {"r²SCAN": 0.66, "LAK": 0.63, "HSE06": 0.66}}], "other_atoms_within_4_Å": {"columns": "the atom (and its neighbours), its distance from the defect in Å, C_Q in MHz in the perfect film in r²SCAN, the same here in r²SCAN, LAK and HSE06, and η here in r²SCAN", "rows": ["Zn 25 (3 O and 1 H, was 4 O) 1.75 -19.3 -11.6 -11.7 -11.8 0.07", "Zn 71 (3 O, was 4 O) 2.55 -14.4 52.2 53.3 52.6 0.29", "O 82 (GaZn2) 2.79 2.39 2.56 -2.44 2.68 0.98", "O 105 (GaZn2) 2.92 5.27 5.31 4.89 5.48 0.42", "O 113 (Ga3) 2.99 5.73 5.80 5.35 6.02 0.34", "O 145 (GaZn3) 3.02 1.94 2.36 2.29 2.40 0.95", "O 140 (GaZn2) 3.05 -3.80 -4.08 -3.88 -4.29 0.86", "O 126 (Ga2Zn) 3.07 5.07 4.55 4.13 4.77 0.59", "O 115 (Zn4) 3.18 -2.35 2.31 2.22 2.35 0.58", "O 79 (GaZn2) 3.31 4.91 4.90 4.47 5.09 0.25", "Zn 24 (4 O) 3.36 27.1 25.7 26.1 26.0 0.36", "O 89 (GaZn3) 3.38 -1.38 -1.52 -1.54 -1.53 0.48", "Ga 2 (4 O) 3.41 -17.5 -18.5 -18.3 -19.2 0.86", "Zn 27 (4 O) 3.53 15.4 17.4 17.7 17.9 0.64", "O 112 (GaZn2) 3.65 4.98 5.12 4.80 5.26 0.42", "Ga 15 (4 O) 3.65 14.4 19.2 19.5 19.8 0.33", "Ga 1 (4 O) 3.73 10.9 -10.1 -10.1 -10.8 0.92", "O 131 (GaZn2) 3.75 4.88 4.86 4.48 5.03 0.39", "Zn 45 (4 O) 3.85 20.8 22.4 22.9 22.8 0.86", "O 95 (Ga2Zn2) 3.90 -3.98 -4.00 -3.79 -4.18 0.75", "Zn 28 (4 O) 3.95 17.8 15.5 15.8 16.1 0.38"]}, "run_times": ["r²SCAN ground state, with core levels and field gradients, in VASP, 2 runs (156 atoms): 345 to 470 s each on 16 vCPUs (AMD EPYC).", "LAK ground state, with core levels and field gradients, in VASP (156 atoms): 636 s on 16 vCPUs (AMD EPYC).", "HSE06 ground state, with core levels and field gradients, in VASP (156 atoms): 2,895 s on 16 vCPUs (AMD EPYC)."]}